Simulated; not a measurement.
{"formula": "Sc4ZrCu", "space_group": "P4/mmm", "property": "relaxed structure and formation energy", "method": {"name": "r²SCAN", "program": "dft", "known_error": "On alloys and other crystals with few anions or none in our tests, it missed measured formation enthalpies by 0.05 eV per atom and volumes by 1.5% on average. Its competing phases and elements may have used any of our builds. Put on one zero, their energies agreed within 0.13 meV per atom in nine of ten, but about one magnetic run in fifty ended in another state."}, "notes": ["A learned potential took the relaxation's first steps, and DFT finished it. No distortion of lower symmetry was looked for, except any that an order of spins or orbitals brings, so the crystal may be unstable against one.", "The hull is built from a list of measured and predicted phases of these elements, in the same method. Most of those were relaxed by a learned potential and then loosely by DFT, which in a few left the potential's cell as it was.", "In our tests the cohesive energies of 22 transition metals missed by 0.4 eV per atom on average, and a compound carries its elements' errors in proportion.", "The states at the Fermi level are averaged over about 0.1 eV.", "A label such as Sc1 counts that element's sites, in the structure's order.", "The formation energy is relative to hcp Sc (ferromagnetic in r²SCAN, unlike the real metal; the moments lower that metal by about 40 meV per Sc atom), ω-Zr (lower in r²SCAN than its usual form) and fcc Cu.", "Our list of phases has no other structure of this formula, so none was compared."], "structure": {"cell": {"a": 3.205, "c": 12.928}, "sites": [["Sc", "2g", 0, 0, 0.3751], ["Sc", "2h", 0.5, 0.5, 0.1752], ["Zr", "1a", 0, 0, 0], ["Cu", "1d", 0.5, 0.5, 0.5]], "relaxed_in": "r²SCAN", "before_relaxation": {"source": "a calculated one from the Alexandria database", "space_group": "P4/mmm", "cell": {"a": 3.219, "c": 12.789}, "sites": [["Sc", "2g", 0, 0, 0.372], ["Sc", "2h", 0.5, 0.5, 0.1742], ["Zr", "1a", 0, 0, 0], ["Cu", "1d", 0.5, 0.5, 0.5]]}}, "values": {"formation_energy_eV_per_atom": -0.043, "energy_above_hull_meV_per_atom": 64, "cohesive_energy_eV_per_atom": 4.33, "band_gap_eV": 0.0, "states_at_fermi_level_per_eV_per_atom": 1.21, "unenhanced_sommerfeld_coefficient_mJ_per_K2_per_mol_of_atoms": 2.86, "density_g_per_cm3": 4.18, "volume_Å3_per_atom": 22.13, "magnetic_order": "none", "dimensions_of_bonding": 3, "is_polar": false, "nearest_neighbours_Å": {"Sc–Cu": 2.78, "Sc–Zr": 3.2}, "neighbours": {"Sc1": "4 Cu at 2.78 Å and 9 Sc (4 at 3.21, 1 at 3.23 and 4 at 3.44 Å)", "Sc2": "4 Zr at 3.20 Å and 8 Sc (4 at 3.21 and 4 at 3.44 Å) [cuboctahedron]", "Zr": "8 Sc at 3.20 Å and 4 Zr at 3.21 Å [cuboctahedron]", "Cu": "8 Sc at 2.78 Å and 4 Cu at 3.21 Å"}, "lowest_mixture_of_other_formulas": [{"formula": "Sc2Cu", "space_group": "Pnma", "share_of_atoms": 0.5, "formation_energy_eV_per_atom": -0.205, "structure_is_by_analogy": true}, {"formula": "Sc", "share_of_atoms": 0.312}, {"formula": "ScZr8", "space_group": "P6/mmm", "share_of_atoms": 0.188, "formation_energy_eV_per_atom": -0.02, "structure_is_by_analogy": true}], "energy_above_that_mixture_meV_per_atom": 64}, "notes_on_the_results": {"notes": ["No lower state came from starting with parallel or opposed spins."]}, "run_times": {"relaxation_and_ground_state": ["The learned potential PET-MAD, first guess at the structure, which DFT may not use (6 atoms): 12 s on 4 vCPUs (Intel Xeon).", "r²SCAN single point, 17 runs: from 8 s (6 atoms, 324 k-points, light settings) to 58 s (12 atoms, 200 k-points, spin-polarised, light settings) on 4 vCPUs (AMD EPYC), summing to 5.6 min.", "r²SCAN single point (12 atoms, 200 k-points, spin-polarised, light settings): 17 s on 16 vCPUs (AMD EPYC).", "r²SCAN relaxation (6 atoms, 256 k-points, 5 steps): 13 s on 4 vCPUs (AMD EPYC).", "r²SCAN single point with band energies (6 atoms, 324 k-points, bands at 175 k-points): 11 s on 4 vCPUs (AMD EPYC).", "Together these used 29 vCPU-minutes."]}}